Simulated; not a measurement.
{"formula": "CsTlCdF6", "space_group": "Imma", "property": "orbital make-up of the electronic states", "method": {"name": "r²SCAN, with Löwdin's projections of the states", "program": "our DFT code", "known_error": "In our tests on 61 crystals, our DFT code and VASP agreed within 0.05 eV on a centre and 1 point on a share nine times in ten, but another choice of orbitals often changes a share by 10 to 60% of itself, and typically moves a centre by 0.1 eV, or by 0.3 for an early metal's d and 0.7 for a metal's p."}, "notes": ["Our DFT code projects the states on free atoms' orbitals, made orthogonal by Löwdin's method, and our own script averages over energy, so counts and shares are approximate.", "A shell's centre is the mean energy of the middle 80% of its filled states, over all its element's atoms, and its marks are the means around their 10% and 90% points. Its count includes its share of the bonds, so a formally empty shell has one too.", "What a shell has below the lowest energy that is counted, as in the 2s bands of N, O and F, is left out, so its count can be short.", "In our tests against measurement (in arXiv:1505.05245 and arXiv:2007.11150), r²SCAN put the d states of Zn and Cd 1.6 to 3.2 eV too high.", "Energies are from the valence-band top, and states are counted down to −12 eV, or −17 for Cs 5p, Tl 6s and Cd 4d. A shell may have gaps between its marks, so its centre is a mean and needn't be a level. Weight in a distant band can pull a mark far out, and the centre too.", "The shares of the highest filled and the lowest empty state are means over any states that are degenerate with them. Those within 0.3 eV can differ, since a flatter band nearby can outweigh that state.", "The rest of the states lies in shells that aren't named, such as most elements' outer s, or in no orbital, as between the atoms. At the lowest empty state it is so large that the named shells are a poor description. Most metals' empty p shells aren't projected on, so their neighbours' counts and shares take in part of that weight.", "The empty d shell of Cs isn't projected on, so the other atoms' shares take in part of that weight.", "These states are calculated without spin–orbit coupling, which would split Cs 5p and Tl 6p.", "The remaining notes are on the crystal's structure and ground state.", "The gap of a halide in r²SCAN is typically 25 to 35% too narrow, by our tests."], "values": {"filled_shells": {"Cs 5p": {"electrons_per_atom": 6.0, "centre_eV": -5.82, "lower_mark_eV": -5.9, "upper_mark_eV": -5.6}, "Tl 6s": {"electrons_per_atom": 0.6, "centre_eV": -5.41, "lower_mark_eV": -6.2, "upper_mark_eV": -4.0}, "Tl 6p": {"electrons_per_atom": 0.5, "centre_eV": -3.18, "lower_mark_eV": -5.1, "upper_mark_eV": -2.0}, "Cd 4d": {"electrons_per_atom": 9.9, "centre_eV": -5.0, "lower_mark_eV": -5.8, "upper_mark_eV": -2.4}, "F 2p": {"electrons_per_atom": 5.7, "centre_eV": -2.19, "lower_mark_eV": -4.5, "upper_mark_eV": -1.1}}, "shares_within_0.3_eV_of_the_valence_band_top_percent": {"F 2p": 75, "Cd 4d": 22, "the rest": 3}, "shares_within_0.3_eV_of_the_conduction_band_bottom_percent": {"Tl 6s": 41, "F 2p": 22, "Tl 6p": 1, "the rest": 35}, "shares_of_the_highest_filled_state_percent": {"F 2p": 75, "Cd 4d": 21, "the rest": 3}, "shares_of_the_lowest_empty_state_percent": {"Tl 6s": 39, "F 2p": 20, "the rest": 41}}, "structure": {"cell": {"a": 7.851, "b": 8.175, "c": 11.472}, "sites": [["Cs", "4e", 0, 0.25, 0.5883], ["Tl", "4a", 0, 0, 0], ["Cd", "4c", 0.25, 0.25, 0.25], ["F", "4e", 0, 0.25, 0.3276], ["F", "4e", 0, 0.25, 0.9269], ["F", "16j", 0.2038, 0.0507, 0.1191]], "relaxed_in": "r²SCAN", "starting_structure": "a calculated one from the Alexandria database"}, "ground_state": {"method": "r²SCAN", "program": "our DFT code", "energy_above_hull_meV_per_atom": 44, "magnetic_order": "none"}, "notes_on_the_results": {"notes": ["The highest energy at which Cs 5p holds most of the states is −5.68 eV, with no empty range between that and the next filled states."]}, "run_times": {"this_property": ["Our DFT code, r²SCAN single point with density of states (18 atoms, 5×5×5 k-mesh, 10×10×10 k-mesh for the density of states): 42 s on 16 vCPUs (Intel Xeon)."]}}